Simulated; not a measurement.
{"formula": "Cu2BeSnS4", "space_group": "I-42m", "property": "self-trapping of a carrier as a small polaron", "of": {"carrier": "electron"}, "method": {"name": "r²SCAN supercell at one k-point, searched from several distortions in PBEsol, with the carrier's self-interaction avoided by taking its energy from an orbital of the distorted, neutral cell and its forces from a run with a twentieth of it", "program": "VASP 6.6.1, with our DFT code for the permittivities", "known_error": "In 34 cases in oxides and halides, of which only three were free holes, it agreed with measurement on whether a carrier traps itself."}, "notes": ["A starting distortion around a single atom was calculated for Sn and Cu, and for no other element.", "The values leave out spin–orbit coupling.", "The remaining notes are on the crystal's structure and ground state.", "r²SCAN puts Cu's and Ag's filled d levels too high, so such a compound's gap is typically 0.6 to 1.1 eV too narrow, and can close."], "values": {"trapping_energy_eV": 0.0}, "structure": {"cell": {"a": 5.23, "c": 10.712}, "sites": [["Cu", "4d", 0, 0.5, 0.25], ["Be", "2a", 0, 0, 0], ["Sn", "2b", 0, 0, 0.5], ["S", "8i", 0.2243, 0.2243, 0.1255]], "relaxed_in": "r²SCAN", "starting_structure": "a calculated one, made by putting other elements into a structure from the Materials Project or the Crystallography Open Database and relaxing it with the learned potential PET-OMat"}, "ground_state": {"method": "r²SCAN", "program": "our DFT code", "energy_above_hull_meV_per_atom": 26, "magnetic_order": "none"}, "notes_on_the_results": {"notes": ["The supercell has 48 atoms, and its images lie 9.9 Å apart. In that cell, at one mean-value k-point, away from Γ, VASP relaxed two starting distortions with PBEsol, in which none bound the electron, and then the likeliest of them with r²SCAN. In r²SCAN, at that k-point, the undistorted cell's lowest empty orbital is 52% on S, 30% on Sn and 17% on Cu, counting only what lies within spheres about the atoms, which would miss much of it if it is s-like.", "No self-trapped electron was found. From the likeliest starting structure it spread too far to count as localised in both functionals, even when the forces that it exerts on the atoms were artificially increased. So the trapping energy is given as 0. A large polaron, wider than the cell, isn't ruled out."]}, "run_times": {"this_property": ["Our DFT code, r²SCAN DFPT permittivity and Born charges with their ground state (8 atoms, 75 k-points): 4.8 min on 4 vCPUs (AMD EPYC).", "Our DFT code, r²SCAN DFPT Γ-point phonons with their ground state (8 atoms, 75 k-points): 15 min on 4 vCPUs (AMD EPYC)."]}}